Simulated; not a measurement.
{"formula": "NaTl(BH4)2", "space_group": "R-3m", "property": "effective masses", "method": {"name": "r²SCAN without spin–orbit coupling or phonons, as the bare bands' conductivity masses, averaged over each edge's carriers at 300 K", "program": "The DFT code and BoltzTraP2 26.3.1", "known_error": "Without spin–orbit coupling, masses in compounds of Tl, Pb, Bi, Po or At can be far off, and in our tests on two lead chalcogenides were about four times the measured ones or more."}, "notes": ["A carrier's mass is the harmonic mean over directions.", "The distance to the next band is the least at one k-point, among the states within 0.1 eV of the edge.", "Spin–orbit coupling on its heavy atoms can change the masses markedly.", "Coordinates of k are in the reciprocal axes of the conventional cell.", "The remaining notes are on the crystal's structure and ground state.", "The gap in r²SCAN is typically 20 to 30% too narrow, by our tests.", "With spin–orbit coupling a gap in r²SCAN is usually too narrow, so it needn't be nearer the real one than the gap without."], "values": {"electron_mass_mₑ": 0.73, "electron_masses_by_direction_mₑ": {"in the ab plane": 0.86, "along c": 0.56}, "electron_density_of_states_mass_mₑ": 1.7, "effective_density_of_conduction_states_at_300_K_per_cm3": 5.4e+19, "conduction_bottom_at": "zone-boundary point k = (0, 0.5, 1)", "distance_to_the_next_conduction_band_eV": 1.18, "hole_mass_mₑ": 0.91, "hole_masses_by_direction_mₑ": {"in the ab plane": 1.1, "along c": 0.72}, "hole_density_of_states_mass_mₑ": 0.89, "effective_density_of_valence_states_at_300_K_per_cm3": 2.1e+19, "valence_top_at": "zone-boundary point k = (0, 0, 1.5)", "distance_to_the_next_valence_band_eV": 1.17}, "structure": {"cell": {"a": 4.633, "c": 20.816}, "sites": [["Na", "3a", 0, 0, 0], ["Tl", "3b", 0, 0, 0.5], ["B", "6c", 0, 0, 0.2652], ["H", "6c", 0, 0, 0.3237], ["H", "18h", 0.1434, 0.8566, 0.7553]], "relaxed_in": "r²SCAN", "starting_structure": "a calculated one, made by putting other elements into a structure from the Materials Project or the Crystallography Open Database and relaxing it with the learned potential PET-OMat"}, "ground_state": {"method": "r²SCAN", "program": "dft", "energy_above_hull_meV_per_atom": 5, "magnetic_order": "none"}, "run_times": {"this_property": ["r²SCAN single point with band energies (12 atoms, 108 k-points, bands at 54 k-points): 4 s on 4 vCPUs (Intel Xeon).", "r²SCAN single point with band energies, 4 runs (12 atoms, 108 k-points): from 3 s (bands at 173 k-points) to 4 s (bands at 320 k-points) on 16 vCPUs, summing to 14 s.", "BoltzTraP2, band interpolation and Boltzmann transport (12 atoms, 2 bands, 361 irreducible k-points): 6 s on 4 vCPUs (Intel Xeon).", "Together these used 4.4 vCPU-minutes."]}}